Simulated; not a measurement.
{"formula": "Pa2Se4Cl", "space_group": "Ima2", "property": "Bader charges", "method": {"name": "r²SCAN+rVV10, with Bader's analysis of the density", "program": "our DFT code", "known_error": "In our tests on over 100 crystals, our DFT code's and VASP's mean charges of an element differed by 0.01 e in the median, and by about 0.3 e at most, in perchlorates, where our DFT code's match a calculation with all the electrons."}, "notes": ["Sites are numbered by element in the order of the structure's list, and are given only where an element's atoms differ by 0.05 e or more.", "A Bader charge is not an oxidation state: in a salt it's usually smaller, and in an alloy it also counts how the atoms share the space.", "Our own script averages the atoms' charges, and gives any maximum of the density on a bond between two like atoms of a non-metal or metalloid to those atoms.", "Electrons between the atoms, as in an electride, count as an atom's unless the density has a maximum there.", "The values leave out spin–orbit coupling.", "The remaining notes are on the crystal's structure and ground state.", "Few compounds of Pa have been made, so a missing competing phase is likelier than usual.", "A partly filled 5f shell has several states in r²SCAN, and a calculation can end in one that is up to 0.1 eV per atom above the lowest, with another gap and another ranking of the magnetic orders.", "r²SCAN puts the filled 5f levels of protactinium too high and the empty ones too low, which can close a gap, and then makes its magnetic order unreliable.", "r²SCAN+rVV10 can give a metal moments that are too large, or that the real one lacks, and can choose the wrong order."], "caution": "The crystal's structure or ground state is in some doubt; see the notes after the results.", "structure": {"cell": {"a": 7.756, "b": 14.035, "c": 7.198}, "sites": [["Pa", "4a", 0, 0, 0], ["Pa", "4b", 0.25, 0.1972, 0.4105], ["Se", "4b", 0.25, 0.0024, 0.2945], ["Se", "4b", 0.25, 0.1091, 0.7684], ["Se", "8c", 0.0042, 0.2023, 0.131], ["Cl", "4b", 0.25, 0.6071, 0.3149]], "relaxed_in": "r²SCAN+rVV10", "starting_structure": "a calculated one from the Alexandria database"}, "values": {"mean_charges_e": {"Pa": 2.14, "Se": -0.91, "Cl": -0.65}, "charges_of_unlike_sites_e": {"Se1": -0.95, "Se2": -0.97, "Se3": -0.86}, "mean_basin_volumes_Å3": {"Pa": 20.2, "Se": 31.6, "Cl": 28.0}}, "ground_state": {"method": "r²SCAN+rVV10", "program": "our DFT code", "energy_above_hull_meV_per_atom": 39, "magnetic_order": "ferromagnetic", "kind_of_order_is_decided_in_this_method": false}, "notes_on_the_results": {"notes": ["The remaining notes are on the crystal's structure and ground state.", "The ground state's moments on protactinium are the spins alone, without the orbital moments that spin–orbit coupling brings. The real moments on protactinium, and their order, may be quite different, or they may vanish.", "The magnetic order is undecided, since the lowest states are too close to rank with confidence.", "Spin–orbit coupling takes the ground state's density of states at the Fermi level from 0.25 to 0.48 per eV per atom."]}, "run_times": {"this_property": ["Our DFT code, r²SCAN+rVV10 single point with Bader charges (14 atoms, 256 k-points, spin-polarised): 1.9 min on 16 vCPUs (AMD EPYC)."]}}